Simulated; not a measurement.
{"material": "amorphous B₅₅Si₃₉O₆ at 2.184 g/cm³", "family": "covalent amorphous films", "design": {"base": "B", "second": "O", "second_percent": 6, "third": "Si", "third_percent": 39, "fourth": null, "fourth_percent": 0, "packing": 91}, "nominal_atomic_percent": {"B": 55.0, "O": 6.0, "Si": 39.0}, "method": "Learned potentials (NEPs) cooled 6 melts of about 100 atoms (starting temperature 2300 to 2600 K) at 5 to 23 K/ps, at the design's density. Of several coolings of each, the amorphous one of lowest energy was annealed by the learned potential PET-MAD. The amorphous ones were 6 from NEP89. r²SCAN+rVV10 then relaxed each glass's atoms at 0 K. Springs hindered gas molecules from forming while it was hot, and where there is Si they also hinder any O from bonding to C or H. The density is an input. So fast a quench leaves far more dangling bonds than a real film has, and the composition may really crystallise or unmix. VASP then calculated the cells in r²SCAN+rVV10 at one k-point, without spin. A cell counts as relaxed if no force is over 0.15 eV/Å. A learned potential proposes how the ions follow a strain or a field, and directions in which it slides are pinned. That can leave one cell's modulus a fifth too high. The moduli are Voigt's averages, an upper bound. Neighbours are counted within 0.4 Å of the sum of their covalent radii but not across four-membered rings, and their means are over the atoms other than hydrogen. The mean bond length averages each kind of bond's median, and leaves out bonds to hydrogen. The formation energy is from the elements' crystals and molecules, whose runs had their own cutoff and k-meshes, with no correction. The electrons' responses are plain r²SCAN's. The spectrum is of independent electrons on a finer mesh, with the empty bands raised by HSE06's shift. The index is at 633 nm, from ε∞ in a finite field, with that spectrum's dispersion. A defect's absorption can pull a cell's index below √ε∞.", "check_against_measurements": {"summary": "Against measurements on deposited films, at their measured densities, this method's mean error, and its root-mean-square error in a change, were: Young's modulus 15% high and 31% (9 cases, and 4 with no value); index 31% high and 76% (10 cases, and 7 with no value); dielectric constant κ 4% low and 23% (13 cases, and 1 with no value). Over amorphous materials of all sorts, they were 1% high and 2% for 50 bond lengths, and 1% high and 13% for 53 coordination numbers. The index did no better than predicting no change. No formation energy or thermal conductivity was compared.", "properties": {"Young's modulus": {"bar": "missed, with an error in a change of 31%, against a bar of 22% and 143% for predicting no change", "least_change_taken_as_resolved": "37%"}, "dielectric constant κ": {"bar": "missed, with an error in a change of 23%, against a bar of 15% and 40% for predicting no change", "least_change_taken_as_resolved": "27%"}, "mean bond length": {"bar": "missed, with an error in a change of 2.7% among films, against a bar of 2% and 22% for predicting no change", "least_change_taken_as_resolved": "4%"}, "mean coordination number": {"bar": "missed, with an error in a change of 13% (15% among films), against a bar of 10% and 69% for predicting no change", "least_change_taken_as_resolved": "17%"}}, "failed": {"refractive index": "an error in a change of 76%, against a bar of 3.5% and 18% for predicting no change"}}, "density_g_per_cm3": {"mean": 2.184, "standard_error": 0.0, "cells": 6}, "youngs_modulus_gpa": {"mean": 147.938, "standard_error": 4.812, "cells": 6}, "mean_coordination": {"mean": 4.627, "standard_error": 0.036, "cells": 6}, "mean_bond_length_angstrom": {"mean": 1.977, "standard_error": 0.003, "cells": 6}, "formation_energy_ev_per_atom": {"mean": 0.097, "standard_error": 0.013, "cells": 6}, "pressure_gpa": {"mean": -4.886, "standard_error": 0.322, "cells": 6}, "reuss_lower_bound_on_youngs_modulus_gpa": 140.526, "neighbours": {"B": {"B": {"number": 3.891, "median_distance_angstrom": 1.784}, "O": {"number": 0.139, "median_distance_angstrom": 1.414}, "Si": {"number": 1.158, "median_distance_angstrom": 2.079}}, "O": {"B": {"number": 1.278, "median_distance_angstrom": 1.414}, "Si": {"number": 0.917, "median_distance_angstrom": 1.681}}, "Si": {"B": {"number": 1.632, "median_distance_angstrom": 2.079}, "O": {"number": 0.141, "median_distance_angstrom": 1.681}, "Si": {"number": 2.436, "median_distance_angstrom": 2.397}}}, "notes_on_the_results": {"remarks": ["Cell 1 gave no response to a field. The electrons didn't reach self-consistency.", "Cell 2 gave no response to a field. Its gap in r²SCAN is under 0.25 eV, which is too narrow for a finite field.", "Cell 3 gave no response to a field. Its ε∞ was very uneven or far too large, as a level in the gap can make it, and is left out.", "Cell 4 gave no response to a field. Its ε∞ was very uneven or far too large, as a level in the gap can make it, and is left out.", "HSE06's highest filled and lowest empty levels at Γ, which may be a defect's, lie 0.46, 0.36, 0.50, 0.39 eV apart in the cells. It puts the six levels on each side of the gap 0.38 eV further apart, on average, than r²SCAN does."]}, "run_times": ["melt and quenches on learned NEPs in LAMMPS, and an anneal on PET-MAD-S 1.6, 6 runs (98 to 102 atoms): 3,614 to 5,274 s each on 4 vCPUs (AMD EPYC).", "r²SCAN+rVV10 relaxation in VASP, 6 runs (98 to 102 atoms): 646 to 1,896 s each on 16 vCPUs (AMD EPYC, Intel Xeon).", "r²SCAN response to a field in VASP, with no result, 2 runs: 76 to 3,695 s each on 16 vCPUs (AMD EPYC, Intel Xeon).", "r²SCAN+rVV10 elastic constants in VASP, 6 runs (98 to 102 atoms): 791 to 1,743 s each on 16 vCPUs (AMD EPYC, Intel Xeon).", "HSE06 levels in VASP, 4 runs (98 to 102 atoms): 86 to 116 s each on 16 vCPUs (AMD EPYC, Intel Xeon).", "r²SCAN optical spectrum in VASP, 4 runs (98 to 102 atoms): 299 to 614 s each on 16 vCPUs (AMD EPYC, Intel Xeon).", "r²SCAN response to a field in VASP, 2 runs (98 to 102 atoms): 2,264 to 2,557 s each on 16 vCPUs (AMD EPYC).", "r²SCAN+rVV10 force constants in VASP, 2 runs (98 to 102 atoms): 806 to 948 s each on 16 vCPUs (AMD EPYC, Intel Xeon)."]}